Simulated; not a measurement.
{"property": "capture of carriers at a defect's level", "host": "wurtzite AlN", "formula": "AlN", "space_group": "P6_3mc", "defect": "C on a site of N next to a vacancy of Al", "symbol": "C_N–v_Al", "level": "(+1/0)", "method": "Every value is calculated by DFT, and not measured, in our plane-wave PAW DFT code. Each is under its method's name: the screened hybrid HSE06; DD-r²SCAN, which is r²SCAN with a share of 1/ε∞ = 0.236 of unscreened exact exchange; the middle-range hybrid HISS; or plain r²SCAN, whose gap is too narrow. The cell has 160 sites, on r²SCAN's lattice, with one mean-value k-point and smooth cutoffs centred on 480 eV (HSE06 and HISS) and 510 eV (DD-r²SCAN and r²SCAN). Each charge's start came from a search of many sites, shapes and spins in r²SCAN and HSE06, on an earlier build. HSE06 relaxed those starts. To find two states that a downhill path joins, one charge's structure is then given the other charge and relaxed. Each method relaxed both states at those spins, and followed each along the line through the minima, with closed shells kept unpolarised. Lower electronic states were searched for at both minima's structures, and not at the other points. The points take a looser SCF tolerance than the default, which moved a test's energy by under 0.2 meV. Where the carrier leaves its orbital on the defect, the difference of the two curves is extended as a straight line. Levels have Kumagai and Oba's correction (Phys. Rev. B 89, 195205), and count from that method's own band edges. The ions beyond the cell are added, as a second vibration that a point charge displaces, to the relaxation energies, Huang–Rhys factors, light, barriers and cross-sections. Cross-sections follow Alkauskas, Yan and Van de Walle (Phys. Rev. B 90, 075202), on each method's anharmonic curves. All take HSE06's electron–phonon coupling with the bands within 26 meV of the edge, uncorrected for the cell's charge, and a point charge's Sommerfeld factor at HSE06's harmonic mean mass. That analysis is by our own code. There is no spin–orbit coupling, dispersion term, vibrational entropy or narrowing of the gap by vibrations.", "lab_check": {"result": "This kind missed most of the marks that were set before it was compared with measurements. Only its levels passed. The figures are HSE06's, mostly for Si, Ge and GaN, and no gate oxide or silicon nitride was checked.", "levels": "Passed in HSE06 and DD-r²SCAN, and missed in the other two. 55 of 57 were found, and missed by 0.13 eV on average (10% of the gap), and by up to 0.67. DD-r²SCAN's missed by 0.13, HISS's by 0.18 and r²SCAN's by 0.28. Differences within a host missed by 0.14 eV, which is 90% of their mean size, though those over 0.2 eV had the right sign in 93% of pairs. The only three in oxides (Ga₂O₃ and ZnO) were all about 0.4 eV too shallow (34 to 71% of their depth). HSE06's gaps of GaN and AlN are 8% too narrow, and the other hybrids' 5 to 16% too wide. Oxides' gaps may be further off.", "relaxation_energies": "Missed. 20 were too large by 0.17 eV on average (53% of the measured mean), as an offset and not a factor, and the other hybrids' were larger still. In GaN about 0.07 eV of that comes from how the measured ones are defined. Changes within a host were good to 28%, and those over 0.1 eV had the right sign in 96% of pairs. Ten phonon energies were 37% too low, largely as they leave out the ions beyond the cell.", "light": "Missed. All 16 energies were too low, by 0.45 eV on average (17%; DD-r²SCAN's missed by 12% and HISS's by 11%) and by up to 1.3 in ZnO, though changes over 0.2 eV within a host all had the right sign. Ten widths in GaN were within 11% on average, but their order was unreliable.", "cross_sections": "Missed badly. 30 of 44 got a value. The 16 that release under three times their relaxation energy were off by a median factor of 10, and by up to 10⁵. The other 14 were off by a median factor of about 6,000, and by up to 10¹⁰ or more, nearly all too low, as were all 7 at attractive centres.", "barriers": "Missed. The cross-sections' own had a value for only 11, which missed by 0.02 eV on average, or as much as their size. Of the 16 classical barriers on the curves, 8 were under 0.1 eV, and the rest were 0.12 to 2.3 eV. So a high barrier or a small cross-section here doesn't show that the real capture is slow."}, "known_error": "A random sample, of 69 levels of 25 defects, was repeated in HSE06 in a cell about twice as large, at one k-point. In gaps over 2 eV the levels moved by 0.3% of the gap on average, the relaxation energies by 1.5% of their mean and the barriers by 5% of theirs. In narrower gaps those were 1.3%, 7% and 27%, the last mostly in a few cases. Cross-sections typically moved under twofold, but at worst by over 10⁵ (in Ge). By the later, fuller set of those repeats, about one in nine distances between the minima, and one in seven Huang–Rhys factors, moved by 10% or more. Searching 26 crossings in all coordinates changed their barriers by about 20% of their mean, and lowered 5 by over 0.1 eV. In a small cell, VASP's HSE06 repeated 172 sums of the two relaxation energies to 0.3% of their mean in the wider gaps, and to 0.5% in the narrower. In one more it ended in another electronic state, and was 55% higher. A barrier that rests on an extended curve is rough. Searching 61 defects again, with three times the random moves, found a lower state at 7 of their 183 stable charges (4%).", "definitions": "Q is the mass-weighted distance along the straight line from the higher charge's minimum (x = 0) to the lower's (x = 1). A charge's relaxation energy is its energy at the other's structure above its own minimum. Its phonon energy is from the cell's curvature along Q about that minimum, and its Huang–Rhys factor counts the phonons in its relaxation. A barrier on the curves is the least classical energy at which the two states meet, with the carrier at its band's edge. Tunnelling or a crossing off the line can make a real activation energy far lower, and a repulsive centre's field adds to it. Marcus's is (released − λ)²/4λ, for the mean relaxation energy λ, where the two are within twofold. A capture is inverted if it releases more than the final charge's relaxation energy. Light's energies are vertical ones, between the level and that band's edge. They're given where they lie in the gap and both charges keep the carrier on the defect, and don't show that it glows. A width is at half height, for a Gaussian. It takes one vibration along the line for all those in the cell, and so is narrower than they would give wherever soft and stiff ones both take part. A cross-section is for direct capture by many phonons alone, into one final structure, and is the coefficient over √(3kT/m), with the density-of-states mass. It leaves out capture through excited or hydrogen-like states, other vibrations, Auger capture and light, so a real one can be far larger. The carrier is taken to be in its band, though many oxides trap holes by themselves. A host's atom between the sites, with an empty site beside it, has sometimes just swung aside by about 1 Å, with its bonds whole. A small v is a vacancy.", "notes_with_values_in_HSE06_unless_they_name_another_method": ["Some of these results are doubtful; see the notes after them."], "band_gap_eV": {"HSE06": 5.59, "DD-r²SCAN": 6.65, "HISS": 6.62, "r²SCAN": 4.91}, "level_above_valence_band_eV": {"HSE06": 2.01, "DD-r²SCAN": 2.6, "HISS": 2.53, "r²SCAN": 1.53}, "distance_between_the_minima_u½Å": {"HSE06": 1.74, "DD-r²SCAN": 1.78, "HISS": 1.83, "r²SCAN": 1.66}, "longest_move_of_an_atom_Å": {"HSE06": 0.18, "DD-r²SCAN": 0.19, "HISS": 0.19, "r²SCAN": 0.17}, "part_of_each_relaxation_energy_from_ions_beyond_the_cell_eV": 0.2, "states": [{"charge": 1, "net_spin_μB": 1, "structure_in_HSE06": "One C lies between the sites, with 2 N at 1.34 to 1.44 Å and 1 Al at 2.15 Å. A 4-fold site of Al is empty, 1.11 Å from the C. A 4-fold site of N is empty, 2.77 Å from the C. The two empty sites are 1.90 Å apart. Of the host's other atoms, these have drawn together: N–Al from 3.08 to 2.15 Å. Of the host's other atoms, these have drawn apart: Al–N from 1.90 to 2.87 Å.", "relaxation_energy_eV": {"HSE06": 0.8, "DD-r²SCAN": 0.91, "HISS": 0.97, "r²SCAN": 0.73}, "phonon_energy_meV": {"HSE06": 43, "DD-r²SCAN": 45, "HISS": 45, "r²SCAN": 43}, "Huang_Rhys_factor": {"HSE06": 16.0, "DD-r²SCAN": 18.0, "HISS": 19.0, "r²SCAN": 14.0}}, {"charge": 0, "net_spin_μB": 0, "structure_in_HSE06": "One C lies between the sites, with 2 N at 1.34 to 1.46 Å and 1 Al at 2.10 Å. A 4-fold site of Al is empty, 1.15 Å from the C. A 4-fold site of N is empty, 2.82 Å from the C. The two empty sites are 1.90 Å apart. Of the host's other atoms, these have drawn together: N–Al from 3.08 to 2.20 Å. Of the host's other atoms, these have drawn apart: Al–N from 1.90 to 2.80 Å.", "relaxation_energy_eV": {"HSE06": 0.99, "DD-r²SCAN": 1.05, "HISS": 1.11, "r²SCAN": 0.93}, "phonon_energy_meV": {"HSE06": 49, "DD-r²SCAN": 50, "HISS": 50, "r²SCAN": 49}, "Huang_Rhys_factor": {"HSE06": 18.0, "DD-r²SCAN": 19.0, "HISS": 20.0, "r²SCAN": 17.0}}], "electron_capture": {"reaction": "C_N–v_Al(+1) + e⁻ → C_N–v_Al(0)", "centre": "attractive", "energy_released_eV": {"HSE06": 3.58, "DD-r²SCAN": 4.05, "HISS": 4.09, "r²SCAN": 3.38}, "barrier_on_the_curves_eV": {"DD-r²SCAN": "over 2.5"}, "Marcus's_barrier_eV": {"HSE06": 2.02, "DD-r²SCAN": 2.41, "HISS": 2.23, "r²SCAN": 1.95}, "emitted_light_eV": {"HSE06": 2.6, "DD-r²SCAN": 3.0, "HISS": 2.98, "r²SCAN": 2.45}, "its_width_at_0_K_eV": {"HSE06": 0.57, "DD-r²SCAN": 0.59, "HISS": 0.6, "r²SCAN": 0.56}, "absorbed_light_that_frees_the_carrier_eV": {"HSE06": 4.39, "DD-r²SCAN": 4.96, "HISS": 5.06, "r²SCAN": 4.11}, "doubts_on_the_cross_section": "In HSE06 the capture releases over three times its relaxation energy, where one vibration gives far too little, and other routes usually take over. An attractive centre often captures much faster through its hydrogen-like states.", "direct_multiphonon_cross_section_at_300_K_cm²": {"HSE06": "under 1e-24", "DD-r²SCAN": "under 1e-24", "HISS": "under 1e-24", "r²SCAN": 1e-24}, "in_HSE06": {"coupling_eV_per_u½Å": 0.065, "coupling_taken_at": "C_N–v_Al(0)", "Sommerfeld_factor_at_300_K": 11.0}}, "hole_capture": {"reaction": "C_N–v_Al(0) + h⁺ → C_N–v_Al(+1)", "centre": "neutral", "energy_released_eV": {"HSE06": 2.01, "DD-r²SCAN": 2.6, "HISS": 2.53, "r²SCAN": 1.53}, "barrier_rests_on_an_extended_curve_in": "HSE06, DD-r²SCAN and HISS", "barrier_on_the_curves_eV": {"DD-r²SCAN": "1.2 to 2.1, by where the extension begins", "HISS": "0.7 to 1.7, by where the extension begins"}, "Marcus's_barrier_eV": {"HSE06": 0.35, "DD-r²SCAN": 0.67, "HISS": 0.53, "r²SCAN": 0.15}, "emitted_light_eV": {"HSE06": 1.21, "DD-r²SCAN": 1.69, "HISS": 1.56, "r²SCAN": 0.8}, "its_width_at_0_K_eV": {"HSE06": 0.47, "DD-r²SCAN": 0.49, "HISS": 0.5, "r²SCAN": 0.45}, "absorbed_light_that_frees_the_carrier_eV": {"HSE06": 3.0, "DD-r²SCAN": 3.65, "HISS": 3.64, "r²SCAN": 2.46}, "direct_multiphonon_cross_section_at_300_K_cm²": {"HSE06": 3.3e-20, "r²SCAN": 7.4e-18}, "in_HSE06": {"coupling_eV_per_u½Å": 0.015, "coupling_taken_at": "C_N–v_Al(+1)", "Sommerfeld_factor_at_300_K": 1.0, "coefficient_at_300_K_cm³_per_s": 3e-13, "cross_section_cm²": {"150 K": 3e-20, "450 K": 5.4e-20}, "its_activation_energy_near_300_K_eV": 0.02}}, "agreement_between_methods": {"the_level_lies": {"in the gap's lower half": "HSE06, DD-r²SCAN, HISS and r²SCAN"}, "the_lower_barrier_on_the_curves_is": {"the hole's": "HSE06 and r²SCAN"}, "the_electron's_capture_is": {"inverted": "HSE06, DD-r²SCAN, HISS and r²SCAN"}, "the_hole's_capture_is": {"inverted": "HSE06, DD-r²SCAN, HISS and r²SCAN"}, "range_of_λ_among_the_hybrids_as_percent_of_its_mean": 15}, "atoms_in_HSE06": {"orbital_that_takes_the_carrier": "By Löwdin's projections at x = 0.5 and one k-point, which can make like atoms differ, it has 20% on Al2 (mostly p), 18% on Al3 (mostly p), 11% on Al1 (mostly p), 11% on N1 (mostly p) and 5% on C1 (mostly p), and 3% on the half of the atoms that is furthest from the defect.", "columns": "atom | place at x = 0, in Å from the defect's middle | move to x = 1, in Å | moments at x = 0 and 1, in μB | Bader charges likewise", "nearest_atoms": ["C1 | 0.20 0.52 -1.12 | 0.02 -0.01 -0.06 | 0.03 0.00 | 0.47 0.43", "N1 | 1.10 0.57 -0.14 | 0.05 0.04 -0.08 | 0.08 0.00 | -1.91 -1.92", "Al1 | 1.49 0.71 1.97 | -0.13 -0.08 -0.01 | 0.12 0.00 | 2.27 2.16", "Al2 | -1.72 0.70 2.17 | 0.14 -0.10 -0.02 | 0.20 0.00 | 2.08 1.72", "Al3 | -0.11 -2.18 2.13 | -0.01 0.18 -0.02 | 0.19 0.00 | 2.19 1.98", "N3 | -0.10 -2.18 -1.04 | 0.00 0.00 -0.01 | 0.00 0.00 | -2.38 -2.38", "Al4 | 1.24 0.59 -3.01 | -0.01 -0.01 -0.02 | 0.01 0.00 | 2.45 2.45", "Al5 | 1.44 2.56 -0.25 | 0.00 -0.01 0.01 | 0.00 0.00 | 2.47 2.48", "N4 | 1.43 0.63 3.92 | 0.01 0.01 0.05 | 0.04 0.00 | -2.48 -2.48", "Al6 | 2.99 -0.30 -0.30 | -0.02 0.02 -0.01 | 0.01 0.00 | 2.47 2.47", "N5 | -1.61 2.43 1.52 | 0.01 -0.03 0.01 | 0.02 0.00 | -2.48 -2.48", "N6 | 1.46 -2.94 1.52 | -0.02 0.02 0.01 | 0.02 0.00 | -2.48 -2.48"]}, "curves_in_HSE06": {"columns": "x | Q in u½Å | the cell's energy in eV above its own minimum, of C_N–v_Al(+1) | of C_N–v_Al(0). Brackets mark a point that the curve leaves out, as one charge's electrons are changing their state there or before it, and a dash one that wasn't obtained.", "points": ["-2.06 | -3.57 | 2.570 | 5.791", "-1.48 | -2.57 | 1.386 | 4.143", "-0.96 | -1.66 | 0.593 | 2.748", "-0.46 | -0.81 | 0.141 | 1.619", "0.00 | 0.00 | 0.000 | 0.788", "0.25 | 0.43 | 0.041 | 0.453", "0.50 | 0.87 | 0.162 | 0.206", "0.75 | 1.30 | 0.354 | 0.053", "1.41 | 2.45 | 1.094 | 0.150", "1.82 | 3.15 | (1.725) | 0.614", "2.22 | 3.85 | – | 1.416", "2.62 | 4.55 | – | 2.621"]}, "host_crystal": {"primitive_cell_Å": ["3.1071 0.0000 0.0000", "-1.5536 2.6908 0.0000", "0.0000 0.0000 4.9789"], "supercell_matrix": [[-4, 0, 0], [1, -2, 2], [2, 5, 0]], "nearest_image_Å": 12.4, "means_over_directions_in_r²SCAN": {"optical_permittivity": 4.24, "static_permittivity": 8.23, "mean_longitudinal_optical_phonon_meV": 113}, "masses_of_one_band_and_valley_in_HSE06": {"electron": {"density_of_states": 0.3, "harmonic_mean": 0.3}, "hole": {"density_of_states": 1.6, "harmonic_mean": 0.64}}}, "notes_on_the_results": {"notes_with_values_in_HSE06_unless_they_name_another_method": ["This C_N–v_Al(+1) lies 0.57 eV above the lowest that was found at that charge, which is no longer the defect as it's named. The level between the two charges' lowest states is at 2.58 eV from the valence band's edge.", "In C_N–v_Al(+1), C has left its site.", "C_N–v_Al(+1) is never the lowest charge among the forms that keep its name (a negative U), by at least 0.74 eV: +2 and -2 are equal at 2.63 eV from the valence band's edge.", "The search for starts, in HSE06 or r²SCAN, met a state well under its own lowest C_N–v_Al(+1), at this charge or another, in which the host had rearranged further or another defect had formed. That state wasn't taken as a start.", "In C_N–v_Al(0), C has left its site.", "C_N–v_Al(0) is never the lowest charge (a negative U), by at least 0.12 eV: +2 and -2 are equal at 2.63 eV from the valence band's edge.", "The search for starts, in HSE06 or r²SCAN, met a state well under its own lowest C_N–v_Al(0), at this charge or another, in which the host had rearranged further or another defect had formed. That state wasn't taken as a start.", "In DD-r²SCAN the carrier moves to other atoms on the way to the valence band, and the curves follow it. Its first orbital might give a lower barrier.", "In HISS the range of the hole's barrier includes an extension from a point at which two orbitals seem to mix, which tends to be too high."]}, "run_times": ["HSE06 relaxation and search for lower electronic states in our DFT code, 3 runs (159 atoms): 17 to 23 s each on one H100.", "HSE06 in our DFT code: both charges' relaxations, the points of both curves, and the searches for lower electronic states (159 atoms): 122 s on one H100.", "HSE06 relaxation of the perfect supercell, and band edges in the primitive cell, in our DFT code (160 atoms): 16 s on one H200.", "HSE06 electron–phonon couplings with the band edges in our DFT code (159 atoms): 81 s on one H100.", "DD-r²SCAN in our DFT code: both charges' relaxations, the points of both curves, and the searches for lower electronic states (159 atoms): 132 s on one H100.", "DD-r²SCAN relaxation of the perfect supercell, and band edges in the primitive cell, in our DFT code (160 atoms): 17 s on one H200.", "HISS in our DFT code: both charges' relaxations, the points of both curves, and the searches for lower electronic states (159 atoms): 145 s on one H100.", "HISS relaxation of the perfect supercell, and band edges in the primitive cell, in our DFT code (160 atoms): 34 s on one H200.", "r²SCAN in our DFT code: both charges' relaxations, the points of both curves, and the searches for lower electronic states (159 atoms): 521 s on 32 vCPUs (AMD EPYC 9755).", "r²SCAN relaxation of the perfect supercell, and band edges in the primitive cell, in our DFT code (160 atoms): 12 s on one H200."]}